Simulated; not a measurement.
{"formula": "RbAuHfTe3", "space_group": "P2_1/m", "property": "Bader charges", "method": {"name": "r²SCAN+rVV10, with Bader's analysis of the density", "program": "our DFT code", "known_error": "In our tests on over 100 crystals, our DFT code's and VASP's mean charges of an element differed by 0.01 e in the median, and by about 0.3 e at most, in perchlorates, where our DFT code's match a calculation with all the electrons."}, "notes": ["Sites are numbered by element in the order of the structure's list, and are given only where an element's atoms differ by 0.05 e or more.", "A Bader charge is not an oxidation state: in a salt it's usually smaller, and in an alloy it also counts how the atoms share the space.", "Our own script averages the atoms' charges, and gives any maximum of the density on a bond between two like atoms of a non-metal or metalloid to those atoms.", "The values leave out spin–orbit coupling.", "The remaining notes are on the crystal's structure and ground state.", "The ground state's two gaps alone don't show whether spin–orbit coupling has inverted the bands.", "Without spin–orbit coupling, a narrow gap in r²SCAN+rVV10 of a compound of Sb, Te, Hg or Tl can be too wide as well as too narrow."], "values": {"mean_charges_e": {"Rb": 0.78, "Au": -0.35, "Hf": 1.86, "Te": -0.76}, "charges_of_unlike_sites_e": {"Te1": -0.75, "Te2": -0.51, "Te3": -1.03}, "mean_basin_volumes_Å3": {"Rb": 28.1, "Au": 24.1, "Hf": 14.7, "Te": 40.2}}, "structure": {"cell": {"a": 8.961, "b": 4.175, "c": 10.864, "beta": 112.66}, "sites": [["Rb", "2e", 0.2404, 0.25, 0.2126], ["Au", "2e", 0.4192, 0.25, 0.892], ["Hf", "2e", 0.7997, 0.25, 0.3282], ["Te", "2e", 0.4077, 0.25, 0.6384], ["Te", "2e", 0.7645, 0.25, 0.0597], ["Te", "2e", 0.9534, 0.25, 0.6247]], "relaxed_in": "r²SCAN+rVV10", "starting_structure": "a calculated one from the Alexandria database"}, "ground_state": {"method": "r²SCAN+rVV10", "program": "our DFT code", "energy_above_hull_meV_per_atom": 0, "magnetic_order": "none"}, "run_times": {"this_property": ["Our DFT code, r²SCAN+rVV10 single point with Bader charges (12 atoms, 120 k-points): 30 s on 16 vCPUs (Intel Xeon)."]}}